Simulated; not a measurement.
{"series": "A radical breaks one of a surface atom's bonds (the etchant: F; the atom's end groups: Cl₂; the atom's bonds to the solid: 2; the atom that the radical attacks: the reacting one; the earlier steps: 1 × Cl₂; the kind of bond: one to the solid)", "what_changes": "the surface and its site", "about": "These values are gathered from the members' own records, and the series may have further members that aren't given here. A pair of members is compared in the methods that have both. The methods disagree on it if two put it in opposite orders, each by more than any stated margin, and it's otherwise too close to tell if one is within that margin. Signs are counted likewise. A percentage is null where the mean size is within the margin. Agreement between methods doesn't show that they're right.", "quantities": [{"quantity": "the reaction energy, in eV", "methods_and_checks": [{"for": ["Ge(100)-(2×1), with one Cl on each dimer atom; site 1; (*Ge)₂GeCl₂; bond to *Ge (a back bond)"], "about": "Plane-wave PAW DFT on slabs in the DFT code, with no zero-point terms. A learned potential proposed the structures, r²SCAN+rVV10 converged them, and any other method is a single point on those. For five abstractions of H from silanes and germane by H or Br atoms in the gas, whose measured activation energies are 0.03 to 0.22 eV, r²SCAN+rVV10 and HSE06-D3(BJ) gave no barrier, and CCSD(T) on r²SCAN+rVV10's paths was 67% too low, so all missed our mark. The highest step of one atom's removal didn't predict the measured activation energies of eight whole etches of Si and SiO₂, and missed our mark. Three of those, all by halogens or their atoms, had a stage for which no path to a stable product was found, and the other five were off by 0.8 eV on average (about 80%). RPBE has no dispersion term, so can put a state that dispersion binds, as it does a large adsorbed molecule, far too high. The methods' agreement is therefore also counted without it."}, {"for": ["Si(100)-(2×1), with one Cl on each dimer atom; site 1; (*Si)₂SiCl₂; bond to *Si (a back bond)", "Si(111), with one Cl on each top Si atom; site 1; (*Si)₂SiCl₂; bond to *Si (a back bond)"], "about": "Plane-wave PAW DFT on slabs in the DFT code, with no zero-point terms. A learned potential proposed the structures, r²SCAN+rVV10 converged them, and any other method is a single point on those. For five abstractions of H from silanes and germane by H or Br atoms in the gas, whose measured activation energies are 0.03 to 0.22 eV, r²SCAN+rVV10 and HSE06-D3(BJ) gave no barrier, and CCSD(T) on r²SCAN+rVV10's paths was 67% too low, so all missed our mark. The highest step of one atom's removal didn't predict the measured activation energies of eight whole etches of Si and SiO₂, and missed our mark. Three of those, all by halogens or their atoms, had a stage for which no path to a stable product was found, and the other five were off by 0.8 eV on average (about 80%). RPBE has no dispersion term, so can put a state that dispersion binds, as it does a large adsorbed molecule, far too high. The methods' agreement is therefore also counted without it. A value “on a cluster” is a hybrid's on the slab, corrected to the named method on a cluster that is cut from it, and so isn't independent of that hybrid's."}], "members": [{"member": "Ge(100)-(2×1), with one Cl on each dimer atom; site 1; (*Ge)₂GeCl₂; bond to *Ge (a back bond)", "note": "Its own record lists a doubt. Its layer is crowded, and the value includes that strain or its relief.", "r²SCAN+rVV10": -3.94, "HSE06-D3(BJ)": -3.65, "rev-vdW-DF2": -4.03, "RPBE": -3.7}, {"member": "Si(100)-(2×1), with one Cl on each dimer atom; site 1; (*Si)₂SiCl₂; bond to *Si (a back bond)", "note": "Its own record lists a doubt. A search for the etchant's first reaction there has a record of its own. Its layer is crowded, and the value includes that strain or its relief.", "r²SCAN+rVV10": -4.94, "HSE06-D3(BJ)": -4.64, "rev-vdW-DF2": -4.87, "RPBE": -4.45, "ωB97M-V on a cluster": -4.77}, {"member": "Si(111), with one Cl on each top Si atom; site 1; (*Si)₂SiCl₂; bond to *Si (a back bond)", "note": "Its own record lists a doubt. A search for the etchant's first reaction there has a record of its own. One of its states has partly filled levels, and so no true spin state. In the surface before the step Cl74 lies 2.2 Å under Si46, where it may not get directly from the gas. Its layer is crowded, and the value includes that strain or its relief. It's to the lowest product found. The path's own is -4.67 eV in r²SCAN+rVV10. In the lowest product Cl74 bridges Si37 and Si45, which the equation doesn't show.", "r²SCAN+rVV10": -5.04, "HSE06-D3(BJ)": -4.5, "rev-vdW-DF2": -5.11, "RPBE": -4.75}], "agreement": {"margin": 0.03, "all methods but RPBE and ωB97M-V on a cluster": {"on_each_member's_sign": {"agree": 3, "disagree": 0}, "on_each_pair's_order": {"agree": 2, "disagree": 1}}, "all methods": {"on_each_member's_sign": {"agree": 3, "disagree": 0}, "on_each_pair's_order": {"agree": 2, "disagree": 1}}, "HSE06-D3(BJ) against r²SCAN+rVV10": {"on_each_member's_sign": {"agree": 3, "disagree": 0}, "on_each_pair's_order": {"agree": 2, "disagree": 1}, "mean_difference": 0.377, "mean_absolute_difference_as_percent_of_the_mean_size": 8.1, "mean_absolute_difference_in_changes_between_members_as_percent_of_their_mean_size": 22.7}, "rev-vdW-DF2 against r²SCAN+rVV10": {"on_each_member's_sign": {"agree": 3, "disagree": 0}, "on_each_pair's_order": {"agree": 3, "disagree": 0}, "mean_difference": -0.03, "mean_absolute_difference_as_percent_of_the_mean_size": 1.7, "mean_absolute_difference_in_changes_between_members_as_percent_of_their_mean_size": 14.5}, "RPBE against r²SCAN+rVV10": {"on_each_member's_sign": {"agree": 3, "disagree": 0}, "on_each_pair's_order": {"agree": 3, "disagree": 0}, "mean_difference": 0.34, "mean_absolute_difference_as_percent_of_the_mean_size": 7.3, "mean_absolute_difference_in_changes_between_members_as_percent_of_their_mean_size": 22.7}}}, {"quantity": "the adsorption energy, in eV", "methods_and_checks": ["Plane-wave PAW DFT on slabs in the DFT code, with no zero-point terms. A learned potential proposed the structures, r²SCAN+rVV10 converged them, and any other method is a single point on those. For five abstractions of H from silanes and germane by H or Br atoms in the gas, whose measured activation energies are 0.03 to 0.22 eV, r²SCAN+rVV10 and HSE06-D3(BJ) gave no barrier, and CCSD(T) on r²SCAN+rVV10's paths was 67% too low, so all missed our mark. The highest step of one atom's removal didn't predict the measured activation energies of eight whole etches of Si and SiO₂, and missed our mark. Three of those, all by halogens or their atoms, had a stage for which no path to a stable product was found, and the other five were off by 0.8 eV on average (about 80%). RPBE has no dispersion term, so can put a state that dispersion binds, as it does a large adsorbed molecule, far too high. The methods' agreement is therefore also counted without it. A value “on a cluster” is a hybrid's on the slab, corrected to the named method on a cluster that is cut from it, and so isn't independent of that hybrid's."], "members": [{"member": "Si(100)-(2×1), with one Cl on each dimer atom; site 1; (*Si)₂SiCl₂; bond to *Si (a back bond)", "note": "Its own record lists a doubt. A search for the etchant's first reaction there has a record of its own. Its layer is crowded, and the value includes that strain or its relief.", "r²SCAN+rVV10": -0.76, "HSE06-D3(BJ)": -0.46, "rev-vdW-DF2": -1.12, "RPBE": -0.8, "ωB97M-V on a cluster": -0.3}, {"member": "Si(111), with one Cl on each top Si atom; site 1; (*Si)₂SiCl₂; bond to *Si (a back bond)", "note": "Its own record lists a doubt. A search for the etchant's first reaction there has a record of its own. One of its states has partly filled levels, and so no true spin state. In the surface before the step Cl74 lies 2.2 Å under Si46, where it may not get directly from the gas. Its layer is crowded, and the value includes that strain or its relief. In its product one of the surface's halogens bridges two atoms.", "r²SCAN+rVV10": -0.51, "CCSD(T) on a cluster": -0.16, "HSE06-D3(BJ)": -0.27, "rev-vdW-DF2": -0.86, "RPBE": -0.53, "ωB97M-V on a cluster": -0.18}], "agreement": {"margin": 0.03, "all methods but RPBE and ωB97M-V on a cluster and CCSD(T) on a cluster": {"on_each_member's_sign": {"agree": 2, "disagree": 0}, "on_each_pair's_order": {"agree": 1, "disagree": 0}}, "all methods": {"on_each_member's_sign": {"agree": 2, "disagree": 0}, "on_each_pair's_order": {"agree": 1, "disagree": 0}}, "HSE06-D3(BJ) against r²SCAN+rVV10": {"on_each_member's_sign": {"agree": 2, "disagree": 0}, "on_each_pair's_order": {"agree": 1, "disagree": 0}, "mean_difference": 0.27, "mean_absolute_difference_as_percent_of_the_mean_size": 42.5, "mean_absolute_difference_in_changes_between_members_as_percent_of_their_mean_size": 24.0}, "rev-vdW-DF2 against r²SCAN+rVV10": {"on_each_member's_sign": {"agree": 2, "disagree": 0}, "on_each_pair's_order": {"agree": 1, "disagree": 0}, "mean_difference": -0.355, "mean_absolute_difference_as_percent_of_the_mean_size": 55.9, "mean_absolute_difference_in_changes_between_members_as_percent_of_their_mean_size": 4.0}, "RPBE against r²SCAN+rVV10": {"on_each_member's_sign": {"agree": 2, "disagree": 0}, "on_each_pair's_order": {"agree": 1, "disagree": 0}, "mean_difference": -0.03, "mean_absolute_difference_as_percent_of_the_mean_size": 4.7, "mean_absolute_difference_in_changes_between_members_as_percent_of_their_mean_size": 8.0}, "ωB97M-V on a cluster against r²SCAN+rVV10": {"on_each_member's_sign": {"agree": 2, "disagree": 0}, "on_each_pair's_order": {"agree": 1, "disagree": 0}, "mean_difference": 0.395, "mean_absolute_difference_as_percent_of_the_mean_size": 62.2, "mean_absolute_difference_in_changes_between_members_as_percent_of_their_mean_size": 52.0}}}]}